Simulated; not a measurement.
{"material": "amorphous Ti₀.₈Hf₀.₂O₁.₂₂N₀.₅₂ on GaN", "family": "amorphous insulators on GaN and silicon carbide", "design": {"channel": "GaN", "host": "Ti", "guest": "Hf", "share": 0.2, "nitrogen": 0.3}, "what": "one periodic stack of amorphous Ti₀.₈Hf₀.₂O₁.₂₂N₀.₅₂ and GaN(0001), with two interfaces", "formula": "Ga120Hf8Ti33H18N144O55", "method": "Quenched from the melt with the learned potential PET-MAD, and partly relaxed in r²SCAN with the channel's inner planes held. The barriers use this stack's line-up, HSE06 edges for the channel, and dielectric-dependent PBE0 edges for the vibrating glass. The channel is two mirrored halves, whose backs are capped with hydrogen and face each other across a gap.", "check_against_measurements": {"summary": "Barriers for holes were compared with 18 photoemission values from three groups, mostly of simple oxides on GaN. A change of insulator within one group's values was 0.63 eV off, against 1.03 eV for predicting no change, but among the metal oxides alone it was hardly better than predicting no change. Barriers for electrons failed the same check (1.6 eV off, no better than no change), and oxynitrides, the interface's own dipole and the other properties are unchecked.", "properties": {"barrier for holes": {"bar": "missed, with an error in a change of 0.63 eV, where 0.5 was allowed and predicting no change gives 1.03", "least_change_taken_as_resolved": "0.65 eV"}}, "failed": {"barrier for electrons": "an error in a change of 1.63 eV, against a bar of 0.50 and 1.60 for predicting no change"}}, "known_limit": "Against 12 measured cases on GaN and SiC, ten of this method's conduction edges were within about 0.8 eV, as often high as low. MgO's was about 3 eV too low, and that of an oxide of Al and Ti 1.5 eV too high. So a change in the barrier for electrons between insulators was no better than predicting none.", "caveats": ["By our own rule, a cell is partly crystallised if its cations' strongest Bragg peak is over half a perfect crystal's. Glassy ones have 0.15 to 0.4 of it, and some lie between.", "The hybrid's gaps of these glasses can miss those of real films by about 2 eV either way. Silica's is 9.9 eV against a measured 8.9 (Afanas'ev and Stesmans, 2000), and MgO's barriers on GaN are 2.3 eV for holes and 0.1 for electrons, against a measured 1.2 and 2.8 (Supardan and colleagues, 2019)."], "against_photoemission": "This very pair wasn't compared. In the check's TiO₂ on GaN, the insulator's conduction edge over the channel's valence edge is 0.53 eV above one group's measured value, and the barrier for holes is 0.34 eV above one group's measured value. Nitrogen moves the valence edge, and this design may miss by another amount.", "quench_ps": 14.1, "partly_crystallised": false, "strongest_bragg_peak_of_the_cations": 0.333, "barriers_ev": {"electrons": 0.153, "holes": 0.071}, "r2scan_gap_at_one_k_point_ev": 2.129, "largest_force_left_ev_angstrom": 0.131, "structure_from_learned_potential": {"lattice_angstrom": [[9.567, 5.524, 0.0], [-9.567, 5.524, 0.0], [0.0, 0.0, 43.866]], "sites_fractional": [["Ga", 0.9999, 0.5043, 0.639], ["Ga", 0.1651, 0.8368, 0.6416], ["Ga", 0.9958, 0.9954, 0.6399], ["Ga", 0.1626, 0.326, 0.6396], ["Ga", 0.3267, 0.6656, 0.6392], ["Ga", 0.3337, 0.1658, 0.6386], ["Ga", 0.4993, 0.4965, 0.6403], ["Ga", 0.6656, 0.8316, 0.6386], ["Ga", 0.5018, 0.0005, 0.639], ["Ga", 0.6663, 0.3321, 0.6401], ["Ga", 0.8313, 0.6653, 0.6406], ["Ga", 0.8344, 0.1668, 0.6401], ["N", 0.1652, 0.6703, 0.6247], ["N", 0.3343, 0.9985, 0.6254], ["N", 0.1646, 0.1602, 0.6246], ["N", 0.3301, 0.4979, 0.6271], ["N", 0.4973, 0.8303, 0.6252], ["N", 0.5002, 0.3316, 0.6244], ["N", 0.6639, 0.664, 0.6251], ["N", 0.8314, 0.0001, 0.625], ["N", 0.6679, 0.1665, 0.6251], ["N", 0.8313, 0.4992, 0.625], ["N", 0.9978, 0.8309, 0.6253], ["N", 0.9994, 0.3356, 0.6258], ["Ga", 0.1665, 0.6677, 0.5804], ["Ga", 0.3331, 0.9993, 0.5806], ["Ga", 0.1664, 0.1653, 0.5803], ["Ga", 0.3332, 0.4997, 0.5811], ["Ga", 0.4997, 0.833, 0.5804], ["Ga", 0.5004, 0.3331, 0.5803], ["Ga", 0.6665, 0.6659, 0.5806], ["Ga", 0.8334, 0.0003, 0.5804], ["Ga", 0.6671, 0.167, 0.5805], ["Ga", 0.8329, 0.5, 0.5805], ["Ga", 0.9999, 0.8328, 0.5808], ["Ga", 0.9998, 0.3337, 0.5807], ["N", 0.0, 0.5, 0.5658], ["N", 0.1667, 0.8333, 0.5658], ["N", 0.0, 0.0, 0.5658], ["N", 0.1667, 0.3333, 0.5658], ["N", 0.3333, 0.6667, 0.5658], ["N", 0.3333, 0.1667, 0.5658], ["N", 0.5, 0.5, 0.5658], ["N", 0.6667, 0.8333, 0.5658], ["N", 0.5, 0.0, 0.5658], ["N", 0.6667, 0.3333, 0.5658], ["N", 0.8333, 0.6667, 0.5658], ["N", 0.8333, 0.1667, 0.5658], ["Ga", 0.0, 0.5, 0.5212], ["Ga", 0.1667, 0.8333, 0.5212], ["Ga", 0.0, 0.0, 0.5212], ["Ga", 0.1667, 0.3333, 0.5212], ["Ga", 0.3333, 0.6667, 0.5212], ["Ga", 0.3333, 0.1667, 0.5212], ["Ga", 0.5, 0.5, 0.5212], ["Ga", 0.6667, 0.8333, 0.5212], ["Ga", 0.5, 0.0, 0.5212], ["Ga", 0.6667, 0.3333, 0.5212], ["Ga", 0.8333, 0.6667, 0.5212], ["Ga", 0.8333, 0.1667, 0.5212], ["N", 0.1667, 0.6667, 0.5066], ["N", 0.3333, 1.0, 0.5066], ["N", 0.1667, 0.1667, 0.5066], ["N", 0.3333, 0.5, 0.5066], ["N", 0.5, 0.8333, 0.5066], ["N", 0.5, 0.3333, 0.5066], ["N", 0.6667, 0.6667, 0.5066], ["N", 0.8333, 1.0, 0.5066], ["N", 0.6667, 0.1667, 0.5066], ["N", 0.8333, 0.5, 0.5066], ["N", 0.0, 0.8333, 0.5066], ["N", 1.0, 0.3333, 0.5066], ["Ga", 0.1667, 0.6667, 0.462], ["Ga", 0.3333, 1.0, 0.462], ["Ga", 0.1667, 0.1667, 0.462], ["Ga", 0.3333, 0.5, 0.462], ["Ga", 0.5, 0.8333, 0.462], ["Ga", 0.5, 0.3333, 0.462], ["Ga", 0.6667, 0.6667, 0.462], ["Ga", 0.8333, 1.0, 0.462], ["Ga", 0.6667, 0.1667, 0.462], ["Ga", 0.8333, 0.5, 0.462], ["Ga", 0.0, 0.8333, 0.462], ["Ga", 1.0, 0.3333, 0.462], ["N", 0.0, 0.5, 0.4474], ["N", 0.1667, 0.8333, 0.4474], ["N", 0.0, 0.0, 0.4474], ["N", 0.1667, 0.3333, 0.4474], ["N", 0.3333, 0.6667, 0.4474], ["N", 0.3333, 0.1667, 0.4474], ["N", 0.5, 0.5, 0.4474], ["N", 0.6667, 0.8333, 0.4474], ["N", 0.5, 0.0, 0.4474], ["N", 0.6667, 0.3333, 0.4474], ["N", 0.8333, 0.6667, 0.4474], ["N", 0.8333, 0.1667, 0.4474], ["Ga", 0.0, 0.5, 0.4028], ["Ga", 0.1667, 0.8333, 0.4028], ["Ga", 0.0, 0.0, 0.4028], ["Ga", 0.1667, 0.3333, 0.4028], ["Ga", 0.3333, 0.6667, 0.4028], ["Ga", 0.3333, 0.1667, 0.4028], ["Ga", 0.5, 0.5, 0.4028], ["Ga", 0.6667, 0.8333, 0.4028], ["Ga", 0.5, 0.0, 0.4028], ["Ga", 0.6667, 0.3333, 0.4028], ["Ga", 0.8333, 0.6667, 0.4028], ["Ga", 0.8333, 0.1667, 0.4028], ["N", 0.1667, 0.6667, 0.3882], ["N", 0.3333, 1.0, 0.3882], ["N", 0.1667, 0.1667, 0.3882], ["N", 0.3333, 0.5, 0.3882], ["N", 0.5, 0.8333, 0.3882], ["N", 0.5, 0.3333, 0.3882], ["N", 0.6667, 0.6667, 0.3882], ["N", 0.8333, 1.0, 0.3882], ["N", 0.6667, 0.1667, 0.3882], ["N", 0.8333, 0.5, 0.3882], ["N", 0.0, 0.8333, 0.3882], ["N", 1.0, 0.3333, 0.3882], ["H", 0.3333, 1.0, 0.3649], ["H", 0.1667, 0.1667, 0.3649], ["H", 0.3333, 0.5, 0.3649], ["H", 0.5, 0.8333, 0.3649], ["H", 0.6667, 0.6667, 0.3649], ["H", 0.6667, 0.1667, 0.3649], ["H", 0.8333, 0.5, 0.3649], ["H", 0.0, 0.8333, 0.3649], ["H", 1.0, 0.3333, 0.3649], ["Ga", 0.9995, 0.5038, 0.0007], ["Ga", 0.1652, 0.8392, 0.9986], ["Ga", 0.9984, 0.0013, 0.002], ["Ga", 0.1667, 0.3359, 0.9961], ["Ga", 0.3295, 0.6672, 0.0015], ["Ga", 0.3371, 0.1702, 0.0005], ["Ga", 0.5024, 0.5007, 0.001], ["Ga", 0.6658, 0.8326, 0.0006], ["Ga", 0.4997, 0.9987, 0.0009], ["Ga", 0.6719, 0.3375, 0.0006], ["Ga", 0.8338, 0.6723, 0.9999], ["Ga", 0.8316, 0.1678, 0.998], ["N", 0.1653, 0.6722, 0.0148], ["N", 0.3333, 0.0011, 0.0146], ["N", 0.1688, 0.1708, 0.0136], ["N", 0.333, 0.4999, 0.0133], ["N", 0.4983, 0.8325, 0.0154], ["N", 0.5041, 0.3353, 0.0151], ["N", 0.6672, 0.6671, 0.0156], ["N", 0.8306, 0.0018, 0.0148], ["N", 0.6658, 0.1676, 0.0141], ["N", 0.8339, 0.5054, 0.015], ["N", 0.9996, 0.8352, 0.0153], ["N", 0.0004, 0.3358, 0.0134], ["Ga", 0.1663, 0.6678, 0.0592], ["Ga", 0.3331, 0.9998, 0.059], ["Ga", 0.1674, 0.168, 0.0586], ["Ga", 0.3328, 0.4993, 0.0586], ["Ga", 0.5, 0.8332, 0.0595], ["Ga", 0.5009, 0.3335, 0.0594], ["Ga", 0.6671, 0.6667, 0.0595], ["Ga", 0.8326, 0.0004, 0.0591], ["Ga", 0.667, 0.1668, 0.0589], ["Ga", 0.8335, 0.501, 0.0593], ["Ga", 0.0002, 0.8331, 0.0594], ["Ga", 0.0003, 0.3334, 0.0583], ["N", 0.0, 0.5, 0.0738], ["N", 0.1667, 0.8333, 0.0738], ["N", 0.0, 0.0, 0.0738], ["N", 0.1667, 0.3333, 0.0738], ["N", 0.3333, 0.6667, 0.0738], ["N", 0.3333, 0.1667, 0.0738], ["N", 0.5, 0.5, 0.0738], ["N", 0.6667, 0.8333, 0.0738], ["N", 0.5, 0.0, 0.0738], ["N", 0.6667, 0.3333, 0.0738], ["N", 0.8333, 0.6667, 0.0738], ["N", 0.8333, 0.1667, 0.0738], ["Ga", 0.0, 0.5, 0.1184], ["Ga", 0.1667, 0.8333, 0.1184], ["Ga", 0.0, 0.0, 0.1184], ["Ga", 0.1667, 0.3333, 0.1184], ["Ga", 0.3333, 0.6667, 0.1184], ["Ga", 0.3333, 0.1667, 0.1184], ["Ga", 0.5, 0.5, 0.1184], ["Ga", 0.6667, 0.8333, 0.1184], ["Ga", 0.5, 0.0, 0.1184], ["Ga", 0.6667, 0.3333, 0.1184], ["Ga", 0.8333, 0.6667, 0.1184], ["Ga", 0.8333, 0.1667, 0.1184], ["N", 0.1667, 0.6667, 0.133], ["N", 0.3333, 1.0, 0.133], ["N", 0.1667, 0.1667, 0.133], ["N", 0.3333, 0.5, 0.133], ["N", 0.5, 0.8333, 0.133], ["N", 0.5, 0.3333, 0.133], ["N", 0.6667, 0.6667, 0.133], ["N", 0.8333, 1.0, 0.133], ["N", 0.6667, 0.1667, 0.133], ["N", 0.8333, 0.5, 0.133], ["N", 0.0, 0.8333, 0.133], ["N", 1.0, 0.3333, 0.133], ["Ga", 0.1667, 0.6667, 0.1776], ["Ga", 0.3333, 1.0, 0.1776], ["Ga", 0.1667, 0.1667, 0.1776], ["Ga", 0.3333, 0.5, 0.1776], ["Ga", 0.5, 0.8333, 0.1776], ["Ga", 0.5, 0.3333, 0.1776], ["Ga", 0.6667, 0.6667, 0.1776], ["Ga", 0.8333, 1.0, 0.1776], ["Ga", 0.6667, 0.1667, 0.1776], ["Ga", 0.8333, 0.5, 0.1776], ["Ga", 0.0, 0.8333, 0.1776], ["Ga", 1.0, 0.3333, 0.1776], ["N", 0.0, 0.5, 0.1922], ["N", 0.1667, 0.8333, 0.1922], ["N", 0.0, 0.0, 0.1922], ["N", 0.1667, 0.3333, 0.1922], ["N", 0.3333, 0.6667, 0.1922], ["N", 0.3333, 0.1667, 0.1922], ["N", 0.5, 0.5, 0.1922], ["N", 0.6667, 0.8333, 0.1922], ["N", 0.5, 0.0, 0.1922], ["N", 0.6667, 0.3333, 0.1922], ["N", 0.8333, 0.6667, 0.1922], ["N", 0.8333, 0.1667, 0.1922], ["Ga", 0.0, 0.5, 0.2368], ["Ga", 0.1667, 0.8333, 0.2368], ["Ga", 0.0, 0.0, 0.2368], ["Ga", 0.1667, 0.3333, 0.2368], ["Ga", 0.3333, 0.6667, 0.2368], ["Ga", 0.3333, 0.1667, 0.2368], ["Ga", 0.5, 0.5, 0.2368], ["Ga", 0.6667, 0.8333, 0.2368], ["Ga", 0.5, 0.0, 0.2368], ["Ga", 0.6667, 0.3333, 0.2368], ["Ga", 0.8333, 0.6667, 0.2368], ["Ga", 0.8333, 0.1667, 0.2368], ["N", 0.1667, 0.6667, 0.2514], ["N", 0.3333, 1.0, 0.2514], ["N", 0.1667, 0.1667, 0.2514], ["N", 0.3333, 0.5, 0.2514], ["N", 0.5, 0.8333, 0.2514], ["N", 0.5, 0.3333, 0.2514], ["N", 0.6667, 0.6667, 0.2514], ["N", 0.8333, 1.0, 0.2514], ["N", 0.6667, 0.1667, 0.2514], ["N", 0.8333, 0.5, 0.2514], ["N", 0.0, 0.8333, 0.2514], ["N", 1.0, 0.3333, 0.2514], ["H", 0.3333, 1.0, 0.2747], ["H", 0.1667, 0.1667, 0.2747], ["H", 0.3333, 0.5, 0.2747], ["H", 0.5, 0.8333, 0.2747], ["H", 0.6667, 0.6667, 0.2747], ["H", 0.6667, 0.1667, 0.2747], ["H", 0.8333, 0.5, 0.2747], ["H", 0.0, 0.8333, 0.2747], ["H", 1.0, 0.3333, 0.2747], ["O", 0.5144, 0.3018, 0.8534], ["Ti", 0.993, 0.4047, 0.7532], ["Ti", 0.4987, 0.3399, 0.9295], ["Ti", 0.7272, 0.7445, 0.8171], ["Ti", 0.1391, 0.6912, 0.7058], ["O", 0.0101, 0.5484, 0.681], ["O", 0.5551, 0.1853, 0.9179], ["N", 0.9931, 0.6763, 0.9094], ["O", 0.8577, 0.9952, 0.7333], ["O", 0.2699, 0.0999, 0.8339], ["O", 0.3506, 0.1655, 0.6813], ["Ti", 0.3774, 0.4969, 0.8248], ["O", 0.868, 0.3589, 0.9006], ["O", 0.5788, 0.9707, 0.7911], ["Ti", 0.4995, 0.3254, 0.7034], ["Hf", 0.3582, 0.0238, 0.9311], ["Ti", 0.0184, 0.5492, 0.8778], ["O", 0.6433, 0.297, 0.8035], ["O", 0.6736, 0.4755, 0.7319], ["Ti", 0.0057, 0.9701, 0.7641], ["O", 0.4431, 0.392, 0.7976], ["N", 0.631, 0.7884, 0.9588], ["O", 0.4906, 0.4552, 0.6814], ["N", 0.6706, 0.4933, 0.9086], ["N", 0.5887, 0.5918, 0.8462], ["Ti", 0.4933, 0.8244, 0.6976], ["N", 0.9688, 0.526, 0.7903], ["O", 0.9993, 0.544, 0.9592], ["N", 0.8323, 0.6895, 0.955], ["O", 0.1523, 0.7134, 0.8499], ["N", 0.0278, 0.9973, 0.9024], ["Ti", 0.3404, 0.7914, 0.8698], ["N", 0.0109, 0.4224, 0.8453], ["Ti", 0.943, 0.1377, 0.8059], ["N", 0.1468, 0.0964, 0.7319], ["N", 0.0592, 0.8567, 0.7894], ["O", 0.6573, 0.0658, 0.7388], ["O", 0.2661, 0.7534, 0.7941], ["O", 0.5341, 0.9968, 0.6817], ["O", 0.8326, 0.163, 0.6835], ["Ti", 0.0082, 0.8571, 0.9334], ["O", 0.7215, 0.3614, 0.9579], ["Ti", 0.7032, 0.1819, 0.7053], ["Hf", 0.8654, 0.9405, 0.8734], ["Ti", 0.2249, 0.2901, 0.7543], ["N", 0.6727, 0.3277, 0.6841], ["O", 0.2841, 0.356, 0.848], ["N", 0.8255, 0.1662, 0.9549], ["O", 0.1724, 0.5822, 0.7399], ["Ti", 0.2461, 0.4224, 0.918], ["N", 0.1577, 0.5567, 0.9025], ["O", 0.4575, 0.6134, 0.9134], ["Ti", 0.1472, 0.6716, 0.9337], ["Ti", 0.5477, 0.7016, 0.8745], ["O", 0.9764, 0.6244, 0.7324], ["O", 0.3787, 0.651, 0.8528], ["O", 0.9502, 0.9675, 0.6816], ["Ti", 0.2598, 0.0174, 0.7118], ["O", 0.5266, 0.8548, 0.891], ["O", 0.3938, 0.0653, 0.7883], ["O", 0.7581, 0.6323, 0.7876], ["O", 0.1061, 0.1667, 0.7871], ["Ti", 0.917, 0.2489, 0.8678], ["Ti", 0.456, 0.9964, 0.7542], ["Hf", 0.5601, 0.5373, 0.759], ["Ti", 0.4604, 0.2426, 0.814], ["O", 0.8716, 0.8071, 0.843], ["N", 0.0767, 0.3, 0.738], ["O", 0.8422, 0.3453, 0.7281], ["O", 0.3194, 0.6975, 0.6824], ["O", 0.3127, 0.8312, 0.9118], ["N", 0.1706, 0.856, 0.6852], ["Ti", 0.9391, 0.6839, 0.7717], ["Ti", 0.6475, 0.6584, 0.9356], ["O", 0.288, 0.057, 0.894], ["O", 0.3663, 0.5112, 0.7491], ["N", 0.8386, 0.9521, 0.7929], ["N", 0.3545, 0.328, 0.9077], ["O", 0.5259, 0.4848, 0.9588], ["O", 0.4123, 0.3276, 0.7394], ["Ti", 0.6543, 0.473, 0.8647], ["O", 0.6675, 0.8654, 0.8446], ["O", 0.3035, 0.6695, 0.9588], ["N", 0.1619, 0.8675, 0.9547], ["N", 0.4204, 0.9422, 0.845], ["Hf", 0.245, 0.9165, 0.8152], ["N", 0.7716, 0.1724, 0.8387], ["Ti", 0.6039, 0.9907, 0.8314], ["O", 0.0983, 0.2777, 0.8952], ["Hf", 0.2191, 0.1733, 0.8748], ["O", 0.1205, 0.2603, 0.6786], ["O", 0.5563, 0.6961, 0.789], ["O", 0.8113, 0.484, 0.8489], ["Hf", 0.9839, 0.144, 0.9323], ["O", 0.268, 0.8906, 0.739], ["Ti", 0.8402, 0.5454, 0.9336], ["Ti", 0.3255, 0.6437, 0.7641], ["O", 0.491, 0.9722, 0.9583], ["N", 0.8146, 0.66, 0.6841], ["O", 0.9186, 0.8069, 0.7406], ["Ti", 0.0136, 0.1433, 0.7075], ["O", 0.8301, 0.0894, 0.8971], ["N", 0.2369, 0.5019, 0.7989], ["O", 0.6482, 0.8153, 0.6816], ["O", 0.9039, 0.2675, 0.7861], ["Hf", 0.6752, 0.897, 0.7592], ["Ti", 0.1336, 0.579, 0.8148], ["Ti", 0.7399, 0.238, 0.9301], ["O", 0.6574, 0.7239, 0.7347], ["Hf", 0.4794, 0.8049, 0.9356], ["O", 0.9838, 0.9918, 0.9598], ["Ti", 0.8152, 0.5074, 0.705], ["Ti", 0.8106, 0.8059, 0.7049], ["N", 0.1559, 0.3281, 0.9528], ["Ti", 0.8271, 0.3611, 0.8166], ["O", 0.3803, 0.1829, 0.9592], ["O", 0.9905, 0.1268, 0.8474], ["O", 0.4682, 0.1261, 0.7262], ["O", 0.7229, 0.7728, 0.8991], ["N", 0.4616, 0.8156, 0.74]]}, "structure_after_r2scan": {"lattice_angstrom": [[9.567, 5.524, 0.0], [-9.567, 5.524, 0.0], [0.0, 0.0, 43.866]], "sites_fractional": [["Ga", 0.0011, 0.5044, 0.6389], ["Ga", 0.1669, 0.8375, 0.6416], ["Ga", 0.9972, 0.9968, 0.64], ["Ga", 0.1631, 0.3256, 0.6402], ["Ga", 0.3289, 0.6662, 0.6392], ["Ga", 0.3355, 0.1664, 0.6391], ["Ga", 0.5001, 0.4963, 0.6403], ["Ga", 0.6674, 0.8322, 0.6386], ["Ga", 0.5029, 0.0008, 0.6392], ["Ga", 0.6677, 0.3328, 0.6401], ["Ga", 0.8327, 0.6662, 0.6407], ["Ga", 0.8342, 0.167, 0.6399], ["N", 0.1669, 0.6707, 0.6248], ["N", 0.3357, 0.9994, 0.6253], ["N", 0.1664, 0.1608, 0.6248], ["N", 0.3308, 0.4976, 0.627], ["N", 0.4991, 0.831, 0.625], ["N", 0.5012, 0.3319, 0.6244], ["N", 0.6649, 0.6642, 0.6252], ["N", 0.8329, 0.0006, 0.6249], ["N", 0.6682, 0.1668, 0.6248], ["N", 0.8328, 0.5002, 0.6249], ["N", 0.9993, 0.832, 0.6253], ["N", 0.0005, 0.3356, 0.6258], ["Ga", 0.1667, 0.6679, 0.5805], ["Ga", 0.3334, 0.9996, 0.5808], ["Ga", 0.1666, 0.1654, 0.5805], ["Ga", 0.3331, 0.4995, 0.5813], ["Ga", 0.5, 0.8332, 0.5804], ["Ga", 0.5004, 0.333, 0.5804], ["Ga", 0.6666, 0.666, 0.5807], ["Ga", 0.8336, 0.0004, 0.5805], ["Ga", 0.6669, 0.167, 0.5805], ["Ga", 0.833, 0.5002, 0.5806], ["Ga", 0.0001, 0.833, 0.5809], ["Ga", 1.0, 0.3338, 0.5808], ["N", 0.0, 0.5, 0.5658], ["N", 0.1667, 0.8333, 0.5658], ["N", 0.0, 0.0, 0.5658], ["N", 0.1667, 0.3333, 0.5658], ["N", 0.3333, 0.6667, 0.5658], ["N", 0.3333, 0.1667, 0.5658], ["N", 0.5, 0.5, 0.5658], ["N", 0.6667, 0.8333, 0.5658], ["N", 0.5, 0.0, 0.5658], ["N", 0.6667, 0.3333, 0.5658], ["N", 0.8333, 0.6667, 0.5658], ["N", 0.8333, 0.1667, 0.5658], ["Ga", 0.0, 0.5, 0.5212], ["Ga", 0.1667, 0.8333, 0.5212], ["Ga", 0.0, 0.0, 0.5212], ["Ga", 0.1667, 0.3333, 0.5212], ["Ga", 0.3333, 0.6667, 0.5212], ["Ga", 0.3333, 0.1667, 0.5212], ["Ga", 0.5, 0.5, 0.5212], ["Ga", 0.6667, 0.8333, 0.5212], ["Ga", 0.5, 0.0, 0.5212], ["Ga", 0.6667, 0.3333, 0.5212], ["Ga", 0.8333, 0.6667, 0.5212], ["Ga", 0.8333, 0.1667, 0.5212], ["N", 0.1667, 0.6667, 0.5066], ["N", 0.3333, 1.0, 0.5066], ["N", 0.1667, 0.1667, 0.5066], ["N", 0.3333, 0.5, 0.5066], ["N", 0.5, 0.8333, 0.5066], ["N", 0.5, 0.3333, 0.5066], ["N", 0.6667, 0.6667, 0.5066], ["N", 0.8333, 1.0, 0.5066], ["N", 0.6667, 0.1667, 0.5066], ["N", 0.8333, 0.5, 0.5066], ["N", 0.0, 0.8333, 0.5066], ["N", 1.0, 0.3333, 0.5066], ["Ga", 0.1667, 0.6667, 0.462], ["Ga", 0.3333, 1.0, 0.462], ["Ga", 0.1667, 0.1667, 0.462], ["Ga", 0.3333, 0.5, 0.462], ["Ga", 0.5, 0.8333, 0.462], ["Ga", 0.5, 0.3333, 0.462], ["Ga", 0.6667, 0.6667, 0.462], ["Ga", 0.8333, 1.0, 0.462], ["Ga", 0.6667, 0.1667, 0.462], ["Ga", 0.8333, 0.5, 0.462], ["Ga", 0.0, 0.8333, 0.462], ["Ga", 1.0, 0.3333, 0.462], ["N", 0.0, 0.5, 0.4474], ["N", 0.1667, 0.8333, 0.4474], ["N", 0.0, 0.0, 0.4474], ["N", 0.1667, 0.3333, 0.4474], ["N", 0.3333, 0.6667, 0.4474], ["N", 0.3333, 0.1667, 0.4474], ["N", 0.5, 0.5, 0.4474], ["N", 0.6667, 0.8333, 0.4474], ["N", 0.5, 0.0, 0.4474], ["N", 0.6667, 0.3333, 0.4474], ["N", 0.8333, 0.6667, 0.4474], ["N", 0.8333, 0.1667, 0.4474], ["Ga", 0.0, 0.5, 0.4028], ["Ga", 0.1667, 0.8333, 0.4028], ["Ga", 0.0, 0.0, 0.4028], ["Ga", 0.1667, 0.3333, 0.4028], ["Ga", 0.3333, 0.6667, 0.4028], ["Ga", 0.3333, 0.1667, 0.4028], ["Ga", 0.5, 0.5, 0.4028], ["Ga", 0.6667, 0.8333, 0.4028], ["Ga", 0.5, 0.0, 0.4028], ["Ga", 0.6667, 0.3333, 0.4028], ["Ga", 0.8333, 0.6667, 0.4028], ["Ga", 0.8333, 0.1667, 0.4028], ["N", 0.1667, 0.6667, 0.3882], ["N", 0.3333, 1.0, 0.3882], ["N", 0.1667, 0.1667, 0.3882], ["N", 0.3333, 0.5, 0.3882], ["N", 0.5, 0.8333, 0.3882], ["N", 0.5, 0.3333, 0.3882], ["N", 0.6667, 0.6667, 0.3882], ["N", 0.8333, 1.0, 0.3882], ["N", 0.6667, 0.1667, 0.3882], ["N", 0.8333, 0.5, 0.3882], ["N", 0.0, 0.8333, 0.3882], ["N", 1.0, 0.3333, 0.3882], ["H", 0.3333, 1.0, 0.3649], ["H", 0.1667, 0.1667, 0.3649], ["H", 0.3333, 0.5, 0.3649], ["H", 0.5, 0.8333, 0.3649], ["H", 0.6667, 0.6667, 0.3649], ["H", 0.6667, 0.1667, 0.3649], ["H", 0.8333, 0.5, 0.3649], ["H", 0.0, 0.8333, 0.3649], ["H", 1.0, 0.3333, 0.3649], ["Ga", 0.9997, 0.5033, 0.0003], ["Ga", 0.1656, 0.8382, 0.9984], ["Ga", 0.9986, 0.0004, 0.0019], ["Ga", 0.1668, 0.3346, 0.9963], ["Ga", 0.3292, 0.6659, 0.0012], ["Ga", 0.3376, 0.1695, 0.0002], ["Ga", 0.5029, 0.4993, 0.0006], ["Ga", 0.6656, 0.8312, 0.0001], ["Ga", 0.5003, 0.998, 0.0006], ["Ga", 0.6726, 0.3366, 0.0002], ["Ga", 0.8339, 0.6715, 0.9994], ["Ga", 0.8322, 0.1669, 0.9979], ["N", 0.1655, 0.6711, 0.0147], ["N", 0.3341, 0.0006, 0.0143], ["N", 0.1693, 0.1696, 0.0137], ["N", 0.3338, 0.4993, 0.0132], ["N", 0.4984, 0.8315, 0.0151], ["N", 0.5047, 0.3343, 0.0149], ["N", 0.6673, 0.666, 0.0153], ["N", 0.8308, 0.0005, 0.0147], ["N", 0.6663, 0.167, 0.014], ["N", 0.8343, 0.5047, 0.0148], ["N", 0.0, 0.8345, 0.015], ["N", 0.0009, 0.3356, 0.0133], ["Ga", 0.1663, 0.6677, 0.0591], ["Ga", 0.3331, 0.9996, 0.0589], ["Ga", 0.1674, 0.1678, 0.0586], ["Ga", 0.3329, 0.4992, 0.0585], ["Ga", 0.5, 0.8331, 0.0593], ["Ga", 0.501, 0.3334, 0.0593], ["Ga", 0.6672, 0.6667, 0.0593], ["Ga", 0.8325, 0.0002, 0.059], ["Ga", 0.6669, 0.1667, 0.0588], ["Ga", 0.8335, 0.5011, 0.0591], ["Ga", 0.0001, 0.833, 0.0593], ["Ga", 0.0004, 0.3335, 0.0582], ["N", 0.0, 0.5, 0.0738], ["N", 0.1667, 0.8333, 0.0738], ["N", 0.0, 0.0, 0.0738], ["N", 0.1667, 0.3333, 0.0738], ["N", 0.3333, 0.6667, 0.0738], ["N", 0.3333, 0.1667, 0.0738], ["N", 0.5, 0.5, 0.0738], ["N", 0.6667, 0.8333, 0.0738], ["N", 0.5, 0.0, 0.0738], ["N", 0.6667, 0.3333, 0.0738], ["N", 0.8333, 0.6667, 0.0738], ["N", 0.8333, 0.1667, 0.0738], ["Ga", 0.0, 0.5, 0.1184], ["Ga", 0.1667, 0.8333, 0.1184], ["Ga", 0.0, 0.0, 0.1184], ["Ga", 0.1667, 0.3333, 0.1184], ["Ga", 0.3333, 0.6667, 0.1184], ["Ga", 0.3333, 0.1667, 0.1184], ["Ga", 0.5, 0.5, 0.1184], ["Ga", 0.6667, 0.8333, 0.1184], ["Ga", 0.5, 0.0, 0.1184], ["Ga", 0.6667, 0.3333, 0.1184], ["Ga", 0.8333, 0.6667, 0.1184], ["Ga", 0.8333, 0.1667, 0.1184], ["N", 0.1667, 0.6667, 0.133], ["N", 0.3333, 1.0, 0.133], ["N", 0.1667, 0.1667, 0.133], ["N", 0.3333, 0.5, 0.133], ["N", 0.5, 0.8333, 0.133], ["N", 0.5, 0.3333, 0.133], ["N", 0.6667, 0.6667, 0.133], ["N", 0.8333, 1.0, 0.133], ["N", 0.6667, 0.1667, 0.133], ["N", 0.8333, 0.5, 0.133], ["N", 0.0, 0.8333, 0.133], ["N", 1.0, 0.3333, 0.133], ["Ga", 0.1667, 0.6667, 0.1776], ["Ga", 0.3333, 1.0, 0.1776], ["Ga", 0.1667, 0.1667, 0.1776], ["Ga", 0.3333, 0.5, 0.1776], ["Ga", 0.5, 0.8333, 0.1776], ["Ga", 0.5, 0.3333, 0.1776], ["Ga", 0.6667, 0.6667, 0.1776], ["Ga", 0.8333, 1.0, 0.1776], ["Ga", 0.6667, 0.1667, 0.1776], ["Ga", 0.8333, 0.5, 0.1776], ["Ga", 0.0, 0.8333, 0.1776], ["Ga", 1.0, 0.3333, 0.1776], ["N", 0.0, 0.5, 0.1922], ["N", 0.1667, 0.8333, 0.1922], ["N", 0.0, 0.0, 0.1922], ["N", 0.1667, 0.3333, 0.1922], ["N", 0.3333, 0.6667, 0.1922], ["N", 0.3333, 0.1667, 0.1922], ["N", 0.5, 0.5, 0.1922], ["N", 0.6667, 0.8333, 0.1922], ["N", 0.5, 0.0, 0.1922], ["N", 0.6667, 0.3333, 0.1922], ["N", 0.8333, 0.6667, 0.1922], ["N", 0.8333, 0.1667, 0.1922], ["Ga", 0.0, 0.5, 0.2368], ["Ga", 0.1667, 0.8333, 0.2368], ["Ga", 0.0, 0.0, 0.2368], ["Ga", 0.1667, 0.3333, 0.2368], ["Ga", 0.3333, 0.6667, 0.2368], ["Ga", 0.3333, 0.1667, 0.2368], ["Ga", 0.5, 0.5, 0.2368], ["Ga", 0.6667, 0.8333, 0.2368], ["Ga", 0.5, 0.0, 0.2368], ["Ga", 0.6667, 0.3333, 0.2368], ["Ga", 0.8333, 0.6667, 0.2368], ["Ga", 0.8333, 0.1667, 0.2368], ["N", 0.1667, 0.6667, 0.2514], ["N", 0.3333, 1.0, 0.2514], ["N", 0.1667, 0.1667, 0.2514], ["N", 0.3333, 0.5, 0.2514], ["N", 0.5, 0.8333, 0.2514], ["N", 0.5, 0.3333, 0.2514], ["N", 0.6667, 0.6667, 0.2514], ["N", 0.8333, 1.0, 0.2514], ["N", 0.6667, 0.1667, 0.2514], ["N", 0.8333, 0.5, 0.2514], ["N", 0.0, 0.8333, 0.2514], ["N", 1.0, 0.3333, 0.2514], ["H", 0.3333, 1.0, 0.2747], ["H", 0.1667, 0.1667, 0.2747], ["H", 0.3333, 0.5, 0.2747], ["H", 0.5, 0.8333, 0.2747], ["H", 0.6667, 0.6667, 0.2747], ["H", 0.6667, 0.1667, 0.2747], ["H", 0.8333, 0.5, 0.2747], ["H", 0.0, 0.8333, 0.2747], ["H", 1.0, 0.3333, 0.2747], ["O", 0.5202, 0.2998, 0.8532], ["Ti", 0.9992, 0.4034, 0.7537], ["Ti", 0.4989, 0.3366, 0.9292], ["Ti", 0.7328, 0.744, 0.8172], ["Ti", 0.1411, 0.6891, 0.7054], ["O", 0.0114, 0.5476, 0.6806], ["O", 0.5543, 0.1845, 0.9176], ["N", 0.9935, 0.6742, 0.9089], ["O", 0.872, 0.0035, 0.7342], ["O", 0.2727, 0.096, 0.8337], ["O", 0.3591, 0.1673, 0.6814], ["Ti", 0.3781, 0.4917, 0.8249], ["O", 0.8672, 0.3536, 0.9007], ["O", 0.5873, 0.973, 0.7916], ["Ti", 0.5046, 0.3297, 0.7042], ["Hf", 0.3591, 0.0215, 0.9308], ["Ti", 0.0217, 0.5545, 0.8764], ["O", 0.6486, 0.299, 0.8028], ["O", 0.6767, 0.478, 0.7317], ["Ti", 0.0178, 0.9744, 0.7643], ["O", 0.4473, 0.3936, 0.7971], ["N", 0.6334, 0.7881, 0.9582], ["O", 0.4949, 0.4563, 0.6812], ["N", 0.6727, 0.4893, 0.9086], ["N", 0.5915, 0.5894, 0.8458], ["Ti", 0.4983, 0.8268, 0.6975], ["N", 0.9781, 0.524, 0.7897], ["O", 0.0003, 0.5417, 0.9587], ["N", 0.8332, 0.6878, 0.9546], ["O", 0.1541, 0.7115, 0.8489], ["N", 0.0283, 0.9957, 0.9025], ["Ti", 0.3404, 0.7844, 0.8701], ["N", 0.0146, 0.4202, 0.8451], ["Ti", 0.9519, 0.1369, 0.8062], ["N", 0.1529, 0.0903, 0.7316], ["N", 0.0695, 0.8556, 0.7885], ["O", 0.6648, 0.0653, 0.7387], ["O", 0.2724, 0.748, 0.7939], ["O", 0.5319, 0.9959, 0.6815], ["O", 0.8269, 0.165, 0.6824], ["Ti", 0.0097, 0.855, 0.9332], ["O", 0.722, 0.358, 0.9576], ["Ti", 0.7081, 0.188, 0.7059], ["Hf", 0.865, 0.9372, 0.8736], ["Ti", 0.2441, 0.3216, 0.7581], ["N", 0.6779, 0.3324, 0.6838], ["O", 0.2853, 0.3491, 0.8474], ["N", 0.828, 0.1649, 0.9549], ["O", 0.1792, 0.5875, 0.739], ["Ti", 0.2485, 0.418, 0.918], ["N", 0.1599, 0.5596, 0.9012], ["O", 0.4578, 0.6095, 0.913], ["Ti", 0.1484, 0.6697, 0.9334], ["Ti", 0.5481, 0.6957, 0.8742], ["O", 0.9811, 0.626, 0.7321], ["O", 0.3781, 0.644, 0.8519], ["O", 0.9543, 0.9697, 0.6816], ["Ti", 0.2692, 0.0184, 0.7117], ["O", 0.5258, 0.8491, 0.8905], ["O", 0.4022, 0.0661, 0.7892], ["O", 0.7633, 0.6316, 0.7876], ["O", 0.1114, 0.1661, 0.7869], ["Ti", 0.9188, 0.2492, 0.8685], ["Ti", 0.4707, 0.0062, 0.7543], ["Hf", 0.5696, 0.5446, 0.7592], ["Ti", 0.465, 0.243, 0.8141], ["O", 0.8763, 0.8058, 0.8432], ["N", 0.0913, 0.3074, 0.7386], ["O", 0.8484, 0.3477, 0.7283], ["O", 0.3251, 0.6981, 0.682], ["O", 0.3143, 0.829, 0.9117], ["N", 0.1773, 0.8565, 0.6852], ["Ti", 0.9446, 0.6851, 0.7713], ["Ti", 0.6492, 0.6566, 0.9355], ["O", 0.2862, 0.0504, 0.8937], ["O", 0.3789, 0.5249, 0.749], ["N", 0.8477, 0.9525, 0.7932], ["N", 0.3551, 0.3241, 0.9071], ["O", 0.5266, 0.4831, 0.9585], ["O", 0.4128, 0.3339, 0.7396], ["Ti", 0.6603, 0.4718, 0.8647], ["O", 0.6707, 0.8629, 0.8446], ["O", 0.3041, 0.6681, 0.9586], ["N", 0.1623, 0.8626, 0.9544], ["N", 0.423, 0.9348, 0.8448], ["Hf", 0.2513, 0.9151, 0.8155], ["N", 0.7735, 0.1735, 0.8394], ["Ti", 0.6082, 0.9893, 0.832], ["O", 0.1013, 0.2769, 0.8952], ["Hf", 0.217, 0.1665, 0.8748], ["O", 0.1265, 0.2615, 0.6791], ["O", 0.5694, 0.7042, 0.7889], ["O", 0.8172, 0.4844, 0.8488], ["Hf", 0.9849, 0.1418, 0.9325], ["O", 0.2844, 0.8993, 0.7393], ["Ti", 0.8421, 0.5434, 0.9335], ["Ti", 0.3318, 0.6571, 0.7633], ["O", 0.4929, 0.971, 0.958], ["N", 0.8207, 0.6633, 0.6841], ["O", 0.9227, 0.8074, 0.7411], ["Ti", 0.0319, 0.1432, 0.7092], ["O", 0.8321, 0.0874, 0.8971], ["N", 0.2369, 0.4876, 0.7967], ["O", 0.6531, 0.8184, 0.6814], ["O", 0.906, 0.2642, 0.7861], ["Hf", 0.6862, 0.902, 0.7597], ["Ti", 0.1379, 0.5703, 0.8143], ["Ti", 0.7406, 0.2341, 0.93], ["O", 0.6653, 0.7298, 0.7346], ["Hf", 0.4801, 0.803, 0.9353], ["O", 0.9855, 0.9907, 0.9598], ["Ti", 0.8194, 0.5096, 0.705], ["Ti", 0.8193, 0.8101, 0.7053], ["N", 0.1582, 0.3261, 0.953], ["Ti", 0.8298, 0.3554, 0.8158], ["O", 0.3786, 0.1794, 0.959], ["O", 0.9929, 0.1226, 0.8478], ["O", 0.4845, 0.1388, 0.727], ["O", 0.7223, 0.7675, 0.8987], ["N", 0.4701, 0.8196, 0.7399]]}, "definitions": "The barrier for holes is the channel's valence edge less the insulator's, and that for electrons is the insulator's conduction edge less the channel's. By our own rule, the glass's valence edge passes over one filled level for every 20 anions, which in oxides usually puts it 0.2 to 0.7 eV under the highest, and with nitrogen can put it further. Its conduction edge passes over up to as many empty levels that are spread over fewer than ten atoms.", "run_times": ["r²SCAN and HSE06 on the channel's crystal (4 atoms): 11 s on 16 vCPUs (Intel Xeon).", "melt, quench and vibrations of the glass with PET-MAD, 6 runs (107 atoms): 1,884 to 1,922 s each on 4 vCPUs (AMD EPYC).", "r²SCAN relaxation of the glass in the DFT code, with no result: 953 s on 16 vCPUs (Intel Xeon).", "r²SCAN relaxation of the glass in the DFT code, 5 runs (107 atoms): 453 to 634 s each on 16 vCPUs (Intel Xeon).", "levels of the glass in the DFT code, once with HSE06 and twice with dielectric-dependent PBE0, 5 runs (107 atoms): 403 to 906 s each on 16 vCPUs (AMD EPYC, Intel Xeon).", "melt and quench of the insulator on the channel with PET-MAD, 10 runs (288 atoms): 528 to 2,884 s each on 16 vCPUs (AMD EPYC, Intel Xeon).", "r²SCAN relaxation of the stack in the DFT code, 10 runs (378 atoms): 586 to 856 s each on 16 vCPUs (Intel Xeon)."]}